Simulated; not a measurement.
{"molecule": "FeCl2(CO)3", "what": "The cross section and rate for the ionisation of tricarbonyldichloroiron by electrons, with its polarisability, in the gas", "formula": "C3Cl2FeO3", "ligands": {"CO": "carbonyl"}, "about": "Each species is calculated as one molecule in vacuum, in its lowest form found. Molecules are chosen to fill series, and some have never been made.", "series": ["The ions of MCl2(CO)3, in the gas", "The ions of Fe(CO)3X2, in the gas", "The ions of FeClₙ(CO)3, in the gas", "The ions of FeCl2(CO)ₙ, in the gas"], "method": {"structure": "The lowest form found of the neutral, a quintet, from starts that the learned potential OrbMol-v2 proposed. It was relaxed in ωB97X-D3(BJ), in PySCF.", "cross_section": "The binary-encounter-Bethe (BEB) model of Kim and Rudd (Phys. Rev. A 50, 3954), a formula with no fitted constant, on the binding and kinetic energies of Hartree–Fock orbitals from PySCF 2.15.1. Those are in def2-TZVP. The level with the largest share (92%) of the orbital that ωB97X-D3(BJ)'s ion lacks is moved to ωB97M-V's vertical ionisation energy, as is any that lies above that, and the others keep Hartree–Fock's energies, which are often too deep. The rates depend strongly on those levels, so they're rougher than the peak. It's the total over all the ions that a collision gives, but leaves out excitation followed by autoionisation. Orbitals of like energies are listed together. Atoms beyond Ne have that basis uncontracted, and SBKJC core potentials, after Huo and Kim (Chem. Phys. Lett. 319, 576). Ionisation from those cores is left out.", "on_G₀W₀'s_levels": "The same sum, on ωB97X-D3(BJ)'s orbitals in that basis, with their binding energies from PySCF's G₀W₀ (density-fitted, by analytic continuation), and with no level moved. Each estimates a band of the photoelectron spectrum, without spin–orbit coupling, though beyond about 20 eV a real band often breaks up into satellites. Levels that DFT puts deeper than 40 eV only keep DFT's energies, and are marked so. A level's make-up is Löwdin's, in the free atoms' orbitals. Each spin has levels of its own, which only roughly stand for the ion's multiplets.", "dipole_and_polarisability": "ωB97M-V without its VV10 term, in PySCF, with all electrons in x2c-TZVPPall and diffuse functions. The polarisability is the electronic part alone, from the dipole in small static fields."}, "checks_against_measurements": ["On 1 measured peak cross section of a transition metal's compound, BEB on Hartree–Fock's levels is off by 0.30 Å² (2.0%), but that is too few to judge. BEB on G₀W₀'s levels is off by 9.7%.", "The rates, and the cross sections away from the peak, aren't checked.", "On 23 measured first photoelectron bands of transition metals' compounds (mostly closed shells), G₀W₀ is off by a mean of 0.25 eV (2.6%) and at most 0.7 eV, which passes the limit of 5% that was set beforehand. Their deeper levels aren't checked.", "On 16 measured polarisabilities (of hydrides, halides, three metallocenes and OsO4), ωB97M-V is off by a mean of 0.31 Å³ (3.6%), which passes the limit of 6% that was set beforehand, as do its trends. It had no case like this one, so this counts as unchecked."], "doubts": ["Some of these results are doubtful; see the notes after them."], "vertical_ionisation_energy_eV": {"ωB97M-V": 9.21, "PBE0-D3(BJ)": 8.94, "r²SCAN-D4": 8.71, "B2GP-PLYP-D3(BJ)": 9.03}, "Hartree–Fock_orbitals_[binding_eV,kinetic_eV,electrons]": [[11.4, 29.5, 2], [11.5, 42.8, 1], [11.6, 25.1, 1], [11.7, 29.9, 1], [11.8, 22.5, 3], [12.0, 36.7, 1], [12.6, 25.1, 2], [12.9, 164.5, 1, "moved to the ionisation energy"], [13.1, 28.4, 1], [15.8, 99.8, 1], [17.2, 143.5, 1], [17.3, 42.8, 2], [17.7, 80.6, 1], [18.4, 54.2, 5], [18.4, 63.0, 4], [18.9, 41.3, 1], [19.1, 82.9, 1], [19.3, 55.0, 3], [19.6, 187.0, 1], [19.7, 163.0, 1], [20.5, 143.2, 2], [22.9, 72.2, 4], [23.7, 71.9, 2], [28.1, 15.0, 3], [28.4, 17.4, 1], [42.7, 79.0, 6], [68.2, 102.2, 1], [69.9, 102.6, 2], [81.4, 105.1, 2], [83.4, 106.1, 1], [110.8, 55.7, 1], [121.5, 56.8, 1], [310.6, 436.2, 6], [563.7, 794.4, 6]], "BEB_cross_section_Å²": {"10 eV": 0.0176, "12 eV": 0.215, "15 eV": 1.9, "20 eV": 4.74, "30 eV": 9.87, "50 eV": 14.7, "70 eV": 16.1, "100 eV": 16.3, "200 eV": 13.7, "500 eV": 8.51, "1000 eV": 5.3}, "its_peak": {"eV": 86, "Å²": 16.4}, "BEB_rate_coefficient_for_Maxwellian_electrons_m³_per_s": {"kT = 2 eV": {"value": 2.5e-16, "with_the_methods'_highest_and_lowest_ionisation_energies": [2.5e-16, 2.6e-16]}, "kT = 3 eV": {"value": 2.4e-15, "with_the_methods'_highest_and_lowest_ionisation_energies": [2.4e-15, 2.4e-15]}, "kT = 5 eV": {"value": 1.7e-14, "with_the_methods'_highest_and_lowest_ionisation_energies": [1.7e-14, 1.7e-14]}, "kT = 10 eV": {"value": 9.9e-14, "with_the_methods'_highest_and_lowest_ionisation_energies": [9.9e-14, 9.9e-14]}}, "on_G₀W₀'s_levels": {"G₀W₀_levels_[binding_eV,kinetic_eV,electrons,make-up]": [[9.3, 117.3, 1, "60% Fe 3d, 34% Cl 3p"], [10.0, 86.5, 1, "62% Cl 3p, 20% Fe 3d"], [10.2, 72.4, 1, "60% Cl 3p, 32% Fe 3d"], [10.6, 47.1, 2, "90% Cl 3p"], [10.9, 23.5, 1, "95% Cl 3p"], [10.9, 26.3, 2, "94% Cl 3p"], [10.9, 56.5, 1, "75% Cl 3p"], [11.1, 26.8, 1, "90% Cl 3p"], [11.7, 27.4, 2, "94% Cl 3p"], [11.9, 183.9, 1, "95% Fe 3d"], [12.1, 134.9, 1, "53% Fe 3d"], [12.3, 38.1, 1, "75% Cl 3p"], [13.7, 172.5, 2, "89% Fe 3d"], [14.3, 126.8, 1, "61% Fe 3d, 28% Cl 3p"], [15.5, 44.3, 3, "43% C 2s, 32% C 2p"], [16.1, 85.1, 1, "35% Fe 3d, 26% C 2s"], [16.8, 43.2, 1, "31% C 2p, 30% C 2s"], [17.2, 56.3, 1, "29% C 2p, 24% C 2s"], [17.6, 55.7, 8, "69% O 2p, 27% C 2p"], [18.1, 55.6, 4, "69% O 2p, 28% C 2p"], [20.4, 72.3, 4, "60% O 2p, 21% O 2s"], [20.9, 71.4, 2, "57% O 2p, 20% O 2s"], [23.7, 15.4, 4, "93% Cl 3s"], [36.8, 80.2, 6, "57% O 2s"], [62.3, 102.6, 3, "100% Fe 3p", "DFT's"], [67.9, 104.7, 3, "100% Fe 3p", "DFT's"], [97.9, 55.7, 1, "99% Fe 3s", "DFT's"], [103.0, 56.5, 1, "99% Fe 3s", "DFT's"], [284.0, 435.4, 6, "99% C 1s", "DFT's"], [526.9, 793.7, 6, "100% O 1s", "DFT's"]], "BEB_cross_section_Å²": {"10 eV": 0.0215, "12 eV": 0.673, "15 eV": 2.59, "20 eV": 5.99, "30 eV": 11.8, "50 eV": 17.1, "70 eV": 18.7, "100 eV": 18.8, "200 eV": 15.8, "500 eV": 9.78, "1000 eV": 6.08}, "its_peak": {"eV": 85, "Å²": 18.9}, "BEB_rate_coefficient_for_Maxwellian_electrons_m³_per_s": {"kT = 2 eV": 4e-16, "kT = 3 eV": 3.3e-15, "kT = 5 eV": 2.2e-14, "kT = 10 eV": 1.2e-13}, "agreement": "Its first level, at 9.28 eV, is 1% above ωB97M-V's vertical ionisation energy. Its peak is 15% above that on Hartree–Fock's levels, and its rate at kT = 3 eV is 40% above theirs."}, "in_ωB97M-V": {"dipole_moment_D": 2.83, "mean_polarisability_Å³": 14.6}, "atoms_in_ωB97X-D3(BJ)_Å": "Fe 0.000 0.000 0.000; Cl -1.590 0.028 -1.556; Cl 0.879 -0.575 1.960; C -1.084 1.784 1.072; O -1.715 2.512 1.646; C 0.751 -2.038 -0.889; O 0.962 -3.083 -1.235; C 1.563 1.206 -0.887; O 2.372 1.830 -1.347", "notes_on_the_results": {"doubts": ["The methods disagree on the spin of FeCl2(CO)3: the triplet is lower in r²SCAN-D4, by up to 0.37 eV. The relaxed FeCl2(CO)3 is taken as the quintet in every method.", "The methods disagree on the spin of FeCl2(CO)3: the singlet is lower in r²SCAN-D4, by up to 0.57 eV. The relaxed FeCl2(CO)3 is taken as the quintet in every method."]}, "run_times": ["ωB97X-D3(BJ) relaxations of a neutral species, with its vibrations, and its single points in four functionals and with spin–orbit coupling, and its ions at that structure, its Hartree–Fock orbitals and its dipole in small fields, in PySCF (9 atoms): 3,779 s on 8 vCPUs (AMD EPYC).", "ωB97X-D3(BJ) single points of a neutral and its cation, with the neutral's Hartree–Fock orbitals and G0W0 levels, in PySCF (9 atoms): 378 s on 8 vCPUs (AMD EPYC)."]}